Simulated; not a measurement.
{"formula": "CdSnAs2", "space_group": "I-42d", "property": "surface energy and work function", "of": {"face": "(1 0 1)", "termination": "half a plane of As, with Cd at 0.68 Å, As at 1.38 Å and Sn at 2.04 Å beneath it as cut"}, "method": {"name": "r²SCAN+rVV10 on a slab", "program": "dft"}, "notes": ["The cut leaves half of one plane on each side, and a face that ends in a whole plane can have very different values.", "The cut breaks 7.3 Cd–As (2.64 Å) and 2.4 Sn–As (2.61 Å) bonds per nm², for the two new faces together.", "The slab is bare and stoichiometric. A learned potential (PET-OMat) chose its cut and starting positions, from which r²SCAN+rVV10 relaxed it.", "The values leave out spin–orbit coupling."], "caution": "Some of these results are doubtful; see the notes after them.", "values": {"surface_energy_J_per_m2": null, "work_function_eV": null}, "structure": {"cell": {"a": 6.115, "c": 11.967}, "sites": [["Cd", "4a", 0, 0, 0], ["Sn", "4b", 0, 0, 0.5], ["As", "8d", 0.2541, 0.25, 0.125]], "relaxed_in": "r²SCAN+rVV10", "starting_structure": "a calculated one from the Materials Project", "slab": {"atoms": 48, "thickness_A": 16.3, "surface_cell": {"a": 6.11, "b": 13.44, "gamma": 90.0}}}, "ground_state": {"method": "r²SCAN+rVV10", "program": "dft", "energy_above_hull_meV_per_atom": 0, "magnetic_order": "none"}, "notes_on_the_results": {"notes": ["More than 3.5 Å below the face, neighbouring atoms move 0.5 Å against each other as the slab relaxes, so it may no longer be a piece of this crystal. So its figures are unreliable, and none is given as a value.", "The remaining notes are on the crystal's structure and ground state.", "The ground state's bands, in r²SCAN+rVV10, touch or overlap only slightly, and that functional can close a real gap."], "on_the_method": {"known_error": "None applies, since it gives no value."}}, "run_times": {"this_property": ["The learned potential PET-OMat, first guess at the structure, which DFT may not use (8 atoms): 9 s on 4 vCPUs (Intel Xeon).", "The learned potential PET-OMat, screening and relaxations of candidate slabs, 3 runs (at most 112 atoms): from 37 s (1 face) to 5.5 min (13 faces) on 16 vCPUs (AMD EPYC), summing to 6.9 min.", "r²SCAN+rVV10 relaxation in a fixed cell, 7 runs (cell with vacuum): from 8.9 min (24 atoms, 25 k-points, 4 steps) to 74 min (48 atoms, 20 k-points, 23 steps) on 16 vCPUs, summing to 3.5 h.", "r²SCAN+rVV10 single point, 13 runs: from 24 s (8 atoms, 960 k-points) to 24 min (48 atoms, 49 k-points, cell with vacuum) on 16 vCPUs, summing to 98 min.", "r²SCAN+rVV10 single point with band energies, 4 runs (cell with vacuum): from 7.4 min (24 atoms, 64 k-points, bands at 20 k-points) to 26 min (48 atoms, 49 k-points, bands at 20 k-points) on 16 vCPUs, summing to 64 min.", "Together these used 102 vCPU-hours.", "These runs were for 7 cuts of its faces together."]}}